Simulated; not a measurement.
{"formula": "La6Ru2PdBr3", "space_group": "C2/m", "property": "optical response and colour of a metal", "method": {"name": "r²SCAN+rVV10", "program": "dft", "known_error": "In our tests on 21 metals, its reflectance near 633 nm missed the measured one by 4 percentage points in the median, but by 19 to 28 in copper, TiN and AuAl₂, and in an earlier test by 38 in VN."}, "notes": ["The spectrum is that of independent particles, without local fields or spin–orbit coupling. The free electrons' damping isn't calculated, but taken as 0.1 eV. The transitions between bands are smeared by 0.1 eV, and their lifetimes, which would smooth peaks and dips, are left out.", "A reflectance is a flat surface's at normal incidence, and the colour is that of its mirror reflection in daylight. They and ε are means over polarisations. The film is free-standing and has that mean ε, and the sunlight is AM1.5G. The sphere is far smaller than the wavelength, and a value for a range is a mean over photon energy. The dip is the lowest clear local minimum from 390 to 750 nm, and its place is only rough.", "r²SCAN+rVV10 misplaces the f levels of La, so the transitions from or to them are unreliable.", "The lowest plasmon is taken as the first energy at which ε₁ rises through zero with an ε₂ under 2, or under 5 if that zero is sharp. The strongest peak of energy loss can lie far higher. Over 8 eV ε₁ often grazes zero, so the plasmon can be many eV wide, and another zero could have counted. Its energy hasn't been tested against measurement."], "structure": {"cell": {"a": 19.637, "b": 4.146, "c": 9.268, "beta": 111.16}, "sites": [["La", "4i", 0.1588, 0, 0.1174], ["La", "4i", 0.1794, 0, 0.5572], ["La", "4i", 0.4816, 0, 0.7635], ["Ru", "4i", 0.3386, 0, 0.669], ["Pd", "2a", 0, 0, 0], ["Br", "2c", 0, 0, 0.5], ["Br", "4i", 0.3325, 0, 0.166]], "relaxed_in": "r²SCAN+rVV10", "starting_structure": "a calculated one from the Alexandria database"}, "values": {"unscreened_plasma_energy_of_free_electrons_eV": 2.36, "least_unscreened_plasma_energy_over_polarisations_eV": 0.77, "polarisation_of_plasmon_and_onset": "in the direction in which the crystal conducts best", "lowest_plasmon_eV": 10.42, "interband_onset_eV": null, "reflectance_percent": {"450 nm": 39, "550 nm": 35, "633 nm": 39, "650 nm": 38}, "permittivity_at_633_nm": {"ε1": 6.7, "ε2": 11}, "dip_in_reflectance": {"wavelength_nm": 520, "reflectance_percent": 35}, "interband_ε2": {"0.5 eV": 24, "0.75 eV": 22, "1 eV": 12, "1.25 eV": 8.9, "1.5 eV": 8.8, "2 eV": 11, "3 eV": 12, "5 eV": 6.1}, "colour_CIELAB": {"L*": 67, "a*": 5, "b*": -3, "C*": 6}, "sunlight_absorbed_by_an_opaque_piece_percent": 58, "daylight_through_a_10_nm_film_percent": 40, "width_of_hyperbolic_range_eV": 0.01, "absorption_of_a_small_sphere_in_water_um2_per_um3": {"400 to 700 nm": 13, "700 to 1350 nm": 7.9}, "mean_interband_ε2_from_800_to_2500_nm": 14}, "ground_state": {"method": "r²SCAN+rVV10", "program": "dft", "energy_above_hull_meV_per_atom": 0, "magnetic_order": "none"}, "notes_on_the_results": {"notes": ["The free electrons' plasma energy is 2.36 eV (3.2 along b, 2.4 at 55° from c and 0.8 at 34° from a). The plasmon is given for light polarised in the direction in which the crystal conducts best. That polarisation's ε₁ first rises through zero at 1.36 eV, but with an ε₂ of 8.2 that is too damped to count as a plasmon. The lowest zero that is sharp, or has little loss, is the plasmon at 10.42 eV.", "Up to 8 eV, the mean ε₂ of the transitions between bands has local peaks of 12 at 3.2 eV and 6.3 at 6.1 eV. For light polarised in the direction in which the crystal conducts best, the ε₂ of the transitions between bands is already over 1 at 0.3 eV, the lowest energy that is looked at, so no onset is given. A clear window, in which it stays under 1 just above the plasmon, is looked for only where the plasmon lies under 5 eV.", "At 633 nm, depending on the polarisation, the reflectance runs from 37 to 40%, a contrast of 3 points.", "The absorption of a small sphere of it in water has no strong, clear peak between 0.5 and 5 eV, but rises to 65 μm² per μm³ by 5 eV. The sphere's plasmon needs ε₁ near −3.5 and a small ε₂.", "From 0.3 eV, the lowest energy that is looked at, to 1.36 eV, ε₁ is negative for one polarisation and positive for another, and that is the widest of several such stretches. But to count as hyperbolic it has to be larger in size than ε₂ in both, and no such range is 0.05 eV wide. Within that stretch it comes nearest at 0.30 eV, where ε is −85 + 82i along b and 8.9 + 6.2i at 30° from c."]}, "run_times": {"this_property": ["r²SCAN+rVV10 single point with independent-particle optics (12 atoms, 192 k-points, 96-point k-mesh for the optics, 252 bands, k·p interpolation between the k-points): 2.2 min on 16 vCPUs (Intel Xeon)."]}}